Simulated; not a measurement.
{"formula": "Ca2(CO3)F2", "space_group": "Pbcn", "property": "Bader charges", "method": {"name": "r²SCAN, with Bader's analysis of the density", "program": "our DFT code", "known_error": "In our tests on over 100 crystals, our DFT code's and VASP's mean charges of an element differed by 0.01 e in the median, and by about 0.3 e at most, in perchlorates, where our DFT code's match a calculation with all the electrons."}, "notes": ["A Bader charge is not an oxidation state: in a salt it's usually smaller, and in an alloy it also counts how the atoms share the space.", "Our own script averages the atoms' charges, and gives any maximum of the density on a bond between two like atoms of a non-metal or metalloid to those atoms.", "The remaining notes are on the crystal's structure and ground state.", "The gap in r²SCAN is typically 20 to 30% too narrow, by our tests."], "structure": {"cell": {"a": 7.618, "b": 7.537, "c": 6.494}, "sites": [["Ca", "8d", 0.1759, 0.1613, 0.0344], ["C", "4c", 0, 0.5281, 0.25], ["O", "4c", 0, 0.6998, 0.25], ["O", "8d", 0.1329, 0.4446, 0.1785], ["F", "8d", 0.1199, 0.1211, 0.3979]], "relaxed_in": "r²SCAN", "starting_structure": "a measured one from the Crystallography Open Database"}, "values": {"mean_charges_e": {"Ca": 1.68, "C": 2.37, "O": -1.34, "F": -0.85}, "mean_basin_volumes_Å3": {"Ca": 11.5, "C": 2.8, "O": 13.6, "F": 13.3}}, "ground_state": {"method": "r²SCAN", "program": "our DFT code", "energy_above_hull_meV_per_atom": 10, "magnetic_order": "none"}, "run_times": {"this_property": ["Our DFT code, r²SCAN single point with Bader charges (32 atoms, 120 k-points): 15 s on 16 vCPUs (AMD EPYC)."]}}